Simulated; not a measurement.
{"formula": "Mg2Al", "space_group": "Cmcm", "property": "optical response and colour of a metal", "method": {"name": "r²SCAN", "program": "dft", "known_error": "In our tests on 21 metals, its reflectance near 633 nm missed the measured one by 4 percentage points in the median, but by 19 to 28 in copper, TiN and AuAl₂, and in an earlier test by 38 in VN."}, "notes": ["The spectrum is that of independent particles, without local fields or spin–orbit coupling. The free electrons' damping isn't calculated, but taken as 0.1 eV. The transitions between bands are smeared by 0.1 eV, and their lifetimes, which would smooth peaks and dips, are left out.", "A reflectance is a flat surface's at normal incidence, and the colour is that of its mirror reflection in daylight. They and ε are means over polarisations. The film is free-standing and has that mean ε, and the sunlight is AM1.5G. The sphere is far smaller than the wavelength, and a value for a range is a mean over photon energy.", "The lowest plasmon is taken as the first energy at which ε₁ rises through zero with an ε₂ under 2, or under 5 if that zero is sharp. The strongest peak of energy loss can lie far higher. Over 8 eV ε₁ often grazes zero, so the plasmon can be many eV wide, and another zero could have counted. Its energy hasn't been tested against measurement."], "values": {"unscreened_plasma_energy_of_free_electrons_eV": 8.04, "least_unscreened_plasma_energy_over_polarisations_eV": 7.62, "polarisation_of_plasmon_and_onset": "none, as they are those of the mean ε", "lowest_plasmon_eV": 12.56, "interband_onset_eV": null, "reflectance_percent": {"450 nm": 87, "550 nm": 87, "633 nm": 87, "650 nm": 87}, "permittivity_at_633_nm": {"ε1": -36, "ε2": 18}, "interband_ε2": {"0.5 eV": 79, "0.75 eV": 61, "1 eV": 69, "1.25 eV": 57, "1.5 eV": 39, "2 eV": 16, "3 eV": 4.9, "5 eV": 0.86}, "plasmonic_quality_−ε1/ε2_at_633_nm": 2.0, "colour_CIELAB": {"L*": 95, "a*": 0, "b*": 0, "C*": 0}, "sunlight_absorbed_by_an_opaque_piece_percent": 13, "daylight_through_a_10_nm_film_percent": 16, "width_of_hyperbolic_range_eV": 0.0, "absorption_of_a_small_sphere_in_water_um2_per_um3": {"400 to 700 nm": 4.9, "700 to 1350 nm": 1.4}, "mean_interband_ε2_from_800_to_2500_nm": 60}, "structure": {"cell": {"a": 3.099, "b": 15.744, "c": 4.924}, "sites": [["Mg", "4c", 0, 0.0553, 0.25], ["Mg", "4c", 0, 0.7244, 0.25], ["Al", "4c", 0, 0.3873, 0.25]], "relaxed_in": "r²SCAN", "starting_structure": "a calculated one from the Open Quantum Materials Database"}, "ground_state": {"method": "r²SCAN", "program": "dft", "energy_above_hull_meV_per_atom": 47, "magnetic_order": "none"}, "notes_on_the_results": {"notes": ["The free electrons' plasma energy is 8.04 eV (8.2 along a, 7.6 along b and 8.3 along c). With the transitions between bands, the lowest plasmon lies at 12.56 eV, where the mean ε₁ rises through zero and ε₂, with the free electrons' part, is 0.06.", "The mean ε₂ of the transitions between bands is already over 1 at 0.3 eV, the lowest energy that is looked at, so no onset is given. A clear window, in which it stays under 1 just above the plasmon, is looked for only where the plasmon lies under 5 eV.", "At 633 nm, depending on the polarisation, it reflects 90% along a, 84% along b and 87% along c, a contrast of 6 points.", "The absorption of a small sphere of it in water has no strong, clear peak between 0.5 and 5 eV, but rises to 96 μm² per μm³ by 5 eV. The sphere's plasmon needs ε₁ near −3.5 and a small ε₂.", "The remaining notes are on the crystal's structure and ground state.", "Another structure of this formula, one built by analogy with a form of Mg₂In, in space group P-62m, lies 20 meV per atom below the crystal."]}, "run_times": {"this_property": ["r²SCAN single point with independent-particle optics (6 atoms, 480 k-points, 240-point k-mesh for the optics, 62 bands, k·p interpolation between the k-points): 66 s on 4 vCPUs (Intel Xeon)."]}}